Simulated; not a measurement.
{"formula": "Mg2TiO4", "space_group": "Imma", "property": "refractive index and optical absorption", "method": {"name": "r²SCAN by independent particles, moved to HSE06's gap, without excitons, local fields, phonons or spin–orbit coupling", "program": "dft", "known_error": "In our tests on 54 crystals with direct gaps over 1.2 eV, it missed the refractive index measured below the gap by 3% on average, while Abbe numbers were about a quarter too high, and absorption near the edge was often only half the measured."}, "notes": ["The onsets share the error of HSE06's gap. In our tests on 35 oxides of early transition metals to which it gave over 4 eV, HSE06's gap was always wider than the measured one, mostly an edge of absorption, by 1.0 eV on average.", "The remaining notes are on the crystal's structure and ground state.", "In a wide-gap oxide of Ti, V, Nb, Ta, Mo or W, the gap in r²SCAN is typically 0 to 15% below the measured edge of absorption, by our tests."], "caution": "The crystal's structure or ground state is in some doubt; see the notes after the results.", "values": {"refractive_index_at_long_wavelengths": 1.94, "electronic_permittivity": 3.78, "refractive_index_at_589_nm": 1.99, "refractive_index_at_589_nm_by_polarisation": {"along a": 1.89, "along b": 2.01, "along c": 2.07}, "birefringence_at_long_wavelengths": 0.164, "birefringence_at_589_nm": 0.184, "abbe_number": 28, "onset_of_direct_absorption_at_1_per_μm_eV": 4.43, "onset_above_band_gap_eV": 0.07, "onset_of_direct_absorption_at_10_per_μm_eV": 5.28, "direct_absorption_at_589_nm_per_μm": 0, "efficiency_of_an_ideal_solar_cell_0.5_μm_thick_by_direct_absorption_percent": 0.0}, "measured": ["Measured on Mg2TiO4 (cubic, Fd-3m): refractive index 1.959 (at 589 nm)."], "structure": {"cell": {"a": 5.932, "b": 5.97, "c": 8.461}, "sites": [["Mg", "4c", 0.25, 0.25, 0.25], ["Mg", "4e", 0, 0.25, 0.636], ["Ti", "4a", 0, 0, 0], ["O", "8h", 0, 0.0147, 0.2272], ["O", "8i", 0.2247, 0.25, 0.0021]], "relaxed_in": "r²SCAN", "starting_structure": "a calculated one from the Materials Project"}, "ground_state": {"method": "r²SCAN", "program": "dft", "energy_above_hull_meV_per_atom": 26, "magnetic_order": "none"}, "notes_on_the_results": {"notes": ["Every transition is moved up by 1.24 eV, which makes the least direct gap 4.40 eV, as in HSE06. The band gap in HSE06 is 4.36 eV, and without phonons nothing is absorbed between the two.", "The transition across r²SCAN's least direct gap, at Γ, is weak: its Kane energy 2|p|²/m is 0.25 eV, as a mean over polarisations (0.00 along a, 0.45 along b and 0.30 along c). That is summed over the 2 transitions within about 0.03 eV of the lowest. The first transition at that point whose mean Kane energy is 1 eV or more lies 1.29 eV higher.", "The polarisations' onsets lie close together: their spread, from where one reaches 1 per μm to where all do, is 0.06 eV.", "Up to 11 eV, the mean ε₂, smoothed, has peaks of 0.52 at 4.7 eV, 6.4 at 5.7 eV and 6.7 at 8.7 eV.", "The remaining notes are on the crystal's structure and ground state.", "Another structure of this formula, one from the Materials Project in space group P4_122, lies 21 meV per atom below the crystal."]}, "run_times": {"this_property": ["HSE06 single point with band energies (14 atoms, 48 k-points, bands at 5 k-points): 17 s on 16 vCPUs (AMD EPYC).", "r²SCAN single point with independent-particle optics, 2 runs (14 atoms, 5×5×5 k-mesh): 15 s (1 k-point for the optics, 31 empty bands) and 2.6 min (46 empty bands) on 4 vCPUs (AMD EPYC).", "Together these used 16 vCPU-minutes."]}}